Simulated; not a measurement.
{"formula": "Na5Sm4Si4O16F", "space_group": "I-4", "property": "large polarons", "method": {"name": "r²SCAN, by Fröhlich's model and Feynman's solution of it, from the band masses, the Born charges and the vibrations at Γ", "program": "our DFT code", "known_error": "In our tests on six simple semiconductors and halides, the electrons' coupling lay within 20% of the value that follows from measurements in five (listed by Devreese, arXiv:cond-mat/0004497) and was half of it in CuCl (whose measured phonon we took from memory), and holes, edges of d or f bands and compounds of Pb, Bi or Po weren't tested; none of those tests used our PAW files with 4f in the core."}, "notes": ["With 4f held in the core, the band edges are those of the other electrons, and the real crystal may have a 4f level between them.", "Masses are in electron masses, at the polar phonons' energy from each band edge, and α is the Fröhlich coupling. The model leaves out short-range forces, which can trap a carrier whatever its α.", "Here k is in the reciprocal vectors of the cell that is given.", "The remaining notes are on the crystal's structure and ground state.", "Sm is calculated as trivalent, with its 4f electrons held in the core, so their moment and levels are left out. Its PAW file is pslibrary's, regenerated with an added f projector that was set by agreement with VASP.", "Sm's empty 4f level may really lie below the conduction band, and narrow the gap.", "The gap in r²SCAN is usually too narrow, unless a real 4f level lies inside it."], "structure": {"cell": {"a": 11.768, "c": 5.455}, "sites": [["Na", "2a", 0, 0, 0], ["Na", "8g", 0.0889, 0.3944, 0.4866], ["Sm", "8g", 0.1164, 0.8167, 0.4773], ["Si", "8g", 0.1026, 0.2474, 0.9898], ["O", "8g", 0.035, 0.2116, 0.7413], ["O", "8g", 0.0477, 0.1849, 0.2273], ["O", "8g", 0.1075, 0.3851, 0.0239], ["O", "8g", 0.2026, 0.7671, 0.0591], ["F", "2b", 0, 0, 0.5]], "relaxed_in": "r²SCAN", "starting_structure": "a calculated one from the Materials Project"}, "values": {"electron_frohlich_coupling": 2.96, "electron_polaron_binding_meV": 167, "electron_polaron_mass_m_e": 0.98, "hole_frohlich_coupling": 12.1, "hole_polaron_binding_meV": null, "hole_polaron_mass_m_e": null, "mean_longitudinal_polar_phonon_meV": 54}, "ground_state": {"method": "r²SCAN", "program": "our DFT code", "energy_above_hull_meV_per_atom": 0, "magnetic_order_without_4f_moments": "none"}, "notes_on_the_results": {"notes": ["ε∞ is 2.99 and ε₀ is 11.8, and 1/ε∞ − 1/ε₀, as a mean over directions, is 0.248. The longitudinal polar modes that screen most lie between 31 and 126 meV. One mean stands for them only roughly.", "Electrons, at Γ: the conductivity mass is 0.53, and α uses ⟨√m⟩² = 0.52. Summed over the polar modes, α is 2.96, and with a mean phonon of 54 meV the length √(ħ/2mω) is 11.6 Å. The polaron is bound by 167 meV, and its mass is 0.98.", "Holes, at a point near k = (0, 0, 0.18): the conductivity mass is 9.6, and α uses ⟨√m⟩² = 8.8. Summed over the polar modes, α is 12.09, and with a mean phonon of 54 meV the length √(ħ/2mω) is 2.8 Å. The polaron is bound by 999 meV, and its mass is 2900. The polaron's binding and mass count as no value, since so strongly coupled a carrier may well trap itself and hop, which a large polaron's model doesn't describe. Many carriers would lie further from the edge than the band was followed, so the conductivity mass and the polaron's mass are rough.", "Each band within 0.12 eV of an edge is calculated out to 0.4 Å⁻¹ from it, and interpolated smoothly between the calculated directions. The conductivity mass is from the carriers' mean squared speed in those bands, by Boltzmann's weights. Their kT is set to two fifths of the phonons' energy, so that a parabolic band's current would be carried at that energy.", "For the coupling and the range of masses, a band is taken as a parabola in each direction, which understates α and the polaron's mass where it flattens further out. Where it doesn't reach the phonons' energy, the parabola is fitted where it comes nearest to that, and is rough. In the coupling, a split-off band counts by its Boltzmann factor at 300 K, or is left out if it's over 0.04 eV away and flat in some direction. A polaron's mass is the conductivity mass times the factor that Feynman's whole solution gives for the ellipsoid that best fits its band."]}, "run_times": {"this_property": ["Our DFT code, r²SCAN DFPT Γ-point phonons, permittivity and Born charges with their ground state (30 atoms, 24 k-points): 16 min on 16 vCPUs (Intel Xeon).", "Our DFT code, r²SCAN single point with band energies, 2 runs (30 atoms, 24 k-points): 17 s (bands at 98 k-points) and 25 s (bands at 49 k-points) on 16 vCPUs.", "Together these used 4.4 vCPU-hours."]}}